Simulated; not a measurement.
{"formula": "NaTlMnBr6", "space_group": "P312", "property": "magnetic ground state among collinear orders", "method": {"name": "r²SCAN+U+rVV10 (U = 1.7 eV on Mn)", "program": "dft", "known_error": "On oxides and halides with a U in our tests, it told rightly whether a magnet has a net moment or is an antiferromagnet in 158 of 184, missed measured ordered moments by 0.3 μB on average, and gave an order to 10 of 11 that really have none. Its competing phases and elements may have used any of our builds. Put on one zero, their energies agreed within 0.13 meV per atom in nine of ten, but about one magnetic run in fifty ended in another state."}, "notes": ["The moments are spins alone, and a site's is that within a sphere whose radius is about 0.4 of its atom's shortest bond.", "The values with spin–orbit coupling rest on a further run, with no atom moved and the spins started along c. All the others leave it out.", "In our tests on five chlorides and bromides, the gap in r²SCAN with a U was up to 1.5 eV too narrow."], "caution": "Some of these results are doubtful; see the notes after them.", "structure": {"cell": {"a": 6.882, "c": 6.198}, "sites": [["Na", "1a", 0, 0, 0], ["Tl", "1d", "1/3", "2/3", 0.5], ["Mn", "1e", "2/3", "1/3", 0], ["Br", "6l", 0.3501, 0.0138, 0.7468]], "relaxed_in": "r²SCAN+U+rVV10 (U = 1.7 eV on Mn)", "starting_structure": "a calculated one from the Alexandria database"}, "values": {"magnetic_order": "antiferromagnetic", "kind_of_order_is_decided_in_this_method": true, "net_moment_μB_per_formula_unit": 0.0, "site_moments_μB": {"Mn": [4.53, -4.53]}, "with_spin_orbit": {"sizes_of_spin_moments_μB": {"Mn": 4.53}}, "without_it_on_the_same_k_points": {"sizes_of_spin_moments_μB": {"Mn": 4.53}}, "list_of_orders": [{"order": "the ground state's order (spins opposed in all of the Mn–Mn pairs at 6.20 Å and 2/3 at 6.88 Å)", "energy_meV_per_magnetic_atom": -11.6}, {"order": "spins opposed in all of the Mn–Mn pairs at 6.20 Å and none at 6.88 Å", "energy_meV_per_magnetic_atom": -10.8}, {"order": "spins opposed in none of the Mn–Mn pairs at 6.20 Å and 2/3 at 6.88 Å", "energy_meV_per_magnetic_atom": -8.5}, {"order": "parallel spins", "energy_meV_per_magnetic_atom": 0}]}, "ground_state": {"method": "r²SCAN+U+rVV10", "program": "dft", "energy_above_hull_meV_per_atom": 68}, "notes_on_the_results": {"notes": ["By their coarse meshes of k-points, the list's energies can be several meV off.", "Spins are opposed in all of the Mn–Mn pairs at 6.20 Å and in 2/3 at 6.88 Å. The spins form alternating (101) layers, 4.3 Å apart. With its spins parallel, the net moment is 5.00 μB per formula unit, which counts the spin outside the spheres too.", "This is the lowest state found from eight collinear starts. The list's distances and energies, per Mn, are from rougher runs with fewer k-points, on the structure relaxed from parallel spins. With the full k-points, and relaxed only where that promised a gain, this state lies 11.5 meV per Mn below parallel spins. Relaxing this order promised next to no gain, so its structure is the one to which the parallel start relaxed."]}}